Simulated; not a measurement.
{"formula": "Pt5TlSi", "space_group": "P4/mmm", "property": "orbital make-up of the electronic states", "method": {"name": "r²SCAN, with Löwdin's projections of the states", "program": "our DFT code", "known_error": "In our tests on 61 crystals, our DFT code and VASP agreed within 0.05 eV on a centre and 1 point on a share nine times in ten, but another choice of orbitals often changes a share by 10 to 60% of itself, and typically moves a centre by 0.1 eV, or by 0.3 for an early metal's d and 0.7 for a metal's p."}, "notes": ["Our DFT code projects the states on free atoms' orbitals, made orthogonal by Löwdin's method, and our own script averages over energy, so counts and shares are approximate.", "A shell's centre is the mean energy of the middle 80% of its filled states, over all its element's atoms, and its marks are the means around their 10% and 90% points. Its count includes its share of the bonds, so a formally empty shell has one too.", "Energies are from the Fermi level, and states are counted down to −12 eV, or −17 for Tl 6s, Tl 6p and Si 3p. A shell may have gaps between its marks, so its centre is a mean and needn't be a level. Weight in a distant band can pull a mark far out, and the centre too.", "Densities of states are of both spins, and are converged to about 5%, except beside narrow peaks and in dips. Those at the Fermi level are averaged over about 0.1 eV, so beside a steep edge they take in its tail.", "The rest of the states lies in shells that aren't named, such as most elements' outer s, or in no orbital, as between the atoms. Most metals' empty p shells aren't projected on, so their neighbours' counts and shares take in part of that weight.", "These states are calculated without spin–orbit coupling, which would split Pt 5d and Tl 6p."], "structure": {"cell": {"a": 3.969, "c": 7.221}, "sites": [["Pt", "1a", 0, 0, 0], ["Pt", "4i", 0, 0.5, 0.3019], ["Tl", "1c", 0.5, 0.5, 0], ["Si", "1b", 0, 0, 0.5]], "relaxed_in": "r²SCAN", "starting_structure": "a calculated one from the Materials Project"}, "values": {"filled_shells": {"Pt 5d": {"electrons_per_atom": 9.0, "centre_eV": -3.05, "lower_mark_eV": -5.6, "upper_mark_eV": -1.0}, "Tl 6s": {"electrons_per_atom": 1.3, "centre_eV": -7.38, "lower_mark_eV": -9.3, "upper_mark_eV": -1.3}, "Tl 6p": {"electrons_per_atom": 2.1, "centre_eV": -4.25, "lower_mark_eV": -7.4, "upper_mark_eV": -1.3}, "Si 3p": {"electrons_per_atom": 2.8, "centre_eV": -4.98, "lower_mark_eV": -7.1, "upper_mark_eV": -1.0}}, "states_at_the_fermi_level_per_eV_per_atom": 0.43, "mean_states_per_eV_per_atom_in_ranges_from_the_fermi_level": {"−1.5 to 0 eV": 1.01, "−0.3 to 0 eV": 0.55, "0 to 0.3 eV": 0.29, "0 to 1.5 eV": 0.22}, "shares_at_the_fermi_level_percent": {"Pt 5d": 73, "Si 3p": 8, "Tl 6s": 5, "Tl 6p": 4, "the rest": 10}, "states_at_the_fermi_level_per_eV_per_atom_of_its_element": {"Pt 5d": 0.44, "Tl 6s": 0.15, "Tl 6p": 0.12, "Si 3p": 0.25}}, "ground_state": {"method": "r²SCAN", "program": "our DFT code", "energy_above_hull_meV_per_atom": 20, "magnetic_order": "none"}, "notes_on_the_results": {"notes": ["Within 1.5 eV of the Fermi level the density of states, per eV and atom and averaged over about 0.1 eV, is highest (1.57) at −1.40 eV. Within 1.5 eV of the Fermi level it is lowest (0.14) at +0.75 eV."]}, "run_times": {"this_property": ["Our DFT code, r²SCAN single point with density of states (7 atoms, 405 k-points, 2,601-point k-mesh for the density of states): 56 s on 4 vCPUs (AMD EPYC)."]}}